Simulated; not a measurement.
{"formula": "Cu3Ni(OH)6Cl2", "space_group": "R-3m", "property": "relaxed structure and formation energy", "method": {"name": "r²SCAN+U (U = 2.4 eV on Ni)", "program": "dft", "known_error": "On oxides and halides with a U in our tests, it missed measured formation enthalpies by 0.03 eV per atom and volumes by 1% on average. Its competing phases and elements may have used any of our builds. Put on one zero, their energies agreed within 0.13 meV per atom in nine of ten, but about one magnetic run in fifty ended in another state."}, "notes": ["A learned potential took the relaxation's first steps, and DFT finished it. No distortion of lower symmetry was looked for, except any that an order of spins or orbitals brings, so the crystal may be unstable against one.", "The hull is built from a list of measured and predicted phases of these elements, in the same method. Most of those were relaxed by a learned potential and then loosely by DFT, which in a few left the potential's cell as it was.", "The energies of the metals with a U, and of O₂, F₂ and Cl₂, each have a shift that is fitted to measured formation enthalpies.", "The formation energy leaves out zero-point energy, which matters with so much hydrogen.", "Our list of phases has no other structure of this formula, so none was compared.", "r²SCAN binds monovalent Cu in oxides too weakly against divalent Cu and the metal, by about 0.1 eV for each Cu atom in our test against measurement. So it makes Cu₂O unstable against CuO and Cu, though the real one is stable. r²SCAN binds monovalent Cu in halides too weakly against divalent Cu and the metal, by 0.3 to 0.5 eV for each Cu atom in our tests against measurement. So it makes the real CuCl, CuBr and CuI unstable, and halides with less Cu too stable.", "Its gap is called direct or indirect in the zone of the magnetic cell, which is twice as large as the crystal's primitive cell and folds its bands.", "r²SCAN+U can choose the wrong magnetic order, or give one to a crystal that really has none."], "caution": "Some of these results are doubtful; see the notes after them.", "structure": {"cell": {"a": 6.879, "c": 13.688}, "sites": [["Cu", "9d", 0.5, 0, 0.5], ["Ni", "3a", 0, 0, 0], ["O", "18h", 0.1254, 0.8746, 0.1057], ["H", "18h", 0.1332, 0.8668, 0.5905], ["Cl", "6c", 0, 0, 0.3121]], "relaxed_in": "r²SCAN+U (U = 2.4 eV on Ni)", "before_relaxation": {"source": "a calculated one from the Materials Project", "space_group": "R-3m", "cell": {"a": 6.981, "c": 13.692}, "sites": [["Cu", "9d", 0.5, 0, 0.5], ["Ni", "3a", 0, 0, 0], ["O", "18h", 0.1245, 0.8755, 0.1064], ["H", "18h", 0.1336, 0.8664, 0.5897], ["Cl", "6c", 0, 0, 0.3197]]}}, "values": {"formation_energy_eV_per_atom": -1.036, "energy_above_hull_meV_per_atom": 0, "band_gap_eV": 1.4, "gap_is_direct": true, "least_direct_gap_eV": 1.4, "density_g_per_cm3": 3.75, "volume_Å3_per_atom": 10.39, "magnetic_order": "antiferromagnetic", "kind_of_order_is_decided_in_this_method": false, "net_moment_μB_per_formula_unit": 0.0, "dimensions_of_bonding": 3, "is_polar": false, "nearest_neighbours_Å": {"O–H": 0.98, "Cu–O": 1.98, "H–Cl": 2.07, "Ni–O": 2.08}, "neighbours": {"Cu": "4 O at 1.98 Å and 2 Cl at 2.81 Å [CuO₄Cl₂ octahedron, uneven bonds, angles 82 to 98°]", "Ni": "6 O at 2.08 Å [NiO₆ octahedron, angles 77 to 103°]", "O": "1 H at 0.98 Å, 2 Cu at 1.98 Å and 1 Ni at 2.08 Å", "H": "1 O at 0.98 Å, facing 1 Cl at 2.07 Å (O–H···Cl 164°)", "Cl": "3 H at 2.07 Å (bonded to other atoms) and 3 Cu at 2.81 Å"}, "shortest_distances_of_other_pairs_Å": {"Cu–Ni": 3.02, "Cu–Cu": 3.44}, "lowest_mixture_of_other_formulas": [{"formula": "Cu2(OH)3Cl", "space_group": "Pnma", "share_of_atoms": 0.375, "formation_energy_eV_per_atom": -0.963, "structure_is_from": "the Materials Project"}, {"formula": "NiCl2·6H2O", "space_group": "C2/m", "share_of_atoms": 0.292, "formation_energy_eV_per_atom": -1.103, "structure_is_from": "the Materials Project"}, {"formula": "CuO", "space_group": "C2/c", "share_of_atoms": 0.167, "formation_energy_eV_per_atom": -0.845, "structure_is_from": "the Materials Project"}, {"formula": "Ni(OH)Cl", "space_group": "P2_1/c", "share_of_atoms": 0.167, "formation_energy_eV_per_atom": -1.167, "structure_is_by_analogy": true}], "energy_above_that_mixture_meV_per_atom": -18}, "notes_on_the_results": {"notes": ["Through its 4 O and 2 Cl, Cu shares edges with 4 Cu and 2 Ni. Through its 6 O, Ni shares edges with 6 Cu.", "The formation energy is relative to fcc Cu, Ni's fitted energy, O₂'s fitted energy, H₂ molecules and Cl₂'s fitted energy.", "The magnetic order is undecided, since the lowest states are too close to rank with confidence.", "A non-collinear magnetic order, of which none was calculated, is likely to be lower.", "In its magnetic order, a distortion shifts atoms by up to 0.02 Å, which is averaged out in the structure that is given.", "Occupations of the d shells' natural orbitals, out of 1 for each spin, with U = 2.4 eV on Ni: Ni, majority 1.00 × 4, 0.99 and minority 1.00 × 2, 0.99, 0.14 × 2.", "The crystal has moments on Cu, which has no U, and in our tests on such compounds the gap in r²SCAN+U was typically a third of HSE06's."]}, "run_times": {"relaxation_and_ground_state": ["The learned potential PET-OMat, first guess at the structure, which DFT may not use (18 atoms): 7 s on 4 vCPUs (Intel Xeon).", "r²SCAN+U single point, 4 runs (18 atoms): from 11 s (5×5×5 k-mesh, light settings) to 21 s (5×5×5 k-mesh, spin-polarised, light settings) on 4 vCPUs (AMD EPYC), summing to 61 s.", "r²SCAN+U single point, 11 runs (spin-polarised): from 7 s (18 atoms, 6×6×6 k-mesh, light settings) to 39 s (36 atoms, 108 k-points) on 16 vCPUs (AMD EPYC), summing to 3.7 min.", "r²SCAN+U relaxation, 5 runs (spin-polarised): from 12 s (18 atoms, 6×6×6 k-mesh, 2 steps) to 32 s (36 atoms, 24 k-points, 6 steps) on 16 vCPUs (AMD EPYC), summing to 99 s.", "r²SCAN+U single point with band energies, 3 runs (36 atoms, 108 k-points, spin-polarised): from 48 s (bands at 29 k-points) to 95 s (bands at 86 k-points) on 16 vCPUs (AMD EPYC), summing to 3.2 min.", "Together these used 2.4 vCPU-hours."]}}